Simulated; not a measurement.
{"formula": "Ba2Sc2Ge2O", "space_group": "I4/mmm", "property": "orbital make-up of the electronic states", "method": {"name": "r²SCAN+rVV10, with Löwdin's projections of the states", "program": "our DFT code", "known_error": "In our tests on 61 crystals, our DFT code and VASP agreed within 0.05 eV on a centre and 1 point on a share nine times in ten, but another choice of orbitals often changes a share by 10 to 60% of itself, and typically moves a centre by 0.1 eV, or by 0.3 for an early metal's d and 0.7 for a metal's p."}, "notes": ["Our DFT code projects the states on free atoms' orbitals, made orthogonal by Löwdin's method, and our own script averages over energy, so counts and shares are approximate.", "A shell's centre is the mean energy of the middle 80% of its filled states, over all its element's atoms, and its marks are the means around their 10% and 90% points. Its count includes its share of the bonds, so a formally empty shell has one too.", "What a shell has below the lowest energy that is counted, as in the 2s bands of N, O and F, is left out, so its count can be short.", "Energies are from the Fermi level, and states are counted down to −12 eV, or −17 for Ba 5p and Ge 4s. A shell may have gaps between its marks, so its centre is a mean and needn't be a level. Weight in a distant band can pull a mark far out, and the centre too.", "Densities of states are of both spins, and are converged to about 5%, except beside narrow peaks and in dips. Those at the Fermi level are averaged over about 0.1 eV, so beside a steep edge they take in its tail.", "The rest of the states lies in shells that aren't named, such as most elements' outer s, or in no orbital, as between the atoms. Most metals' empty p shells aren't projected on, so their neighbours' counts and shares take in part of that weight.", "The empty d shell of Ba is projected on for the shares, and not for the counts.", "The d shells of Ba and Sc are wide enough to take in part of the neighbours' states, so their weight in the filled states and at the Fermi level can be too high.", "These states are calculated without spin–orbit coupling, which would split Ba 5p."], "caution": "The crystal's structure or ground state is in some doubt; see the notes after the results.", "values": {"filled_shells": {"Ba 5p": {"electrons_per_atom": 5.9, "centre_eV": -13.97, "lower_mark_eV": -14.3, "upper_mark_eV": -13.5}, "Sc 3d": {"electrons_per_atom": 1.6, "centre_eV": -2.76, "lower_mark_eV": -6.9, "upper_mark_eV": -1.0}, "Ge 4s": {"electrons_per_atom": 1.6, "centre_eV": -8.01, "lower_mark_eV": -8.7, "upper_mark_eV": -6.4}, "Ge 4p": {"electrons_per_atom": 3.8, "centre_eV": -1.7, "lower_mark_eV": -2.7, "upper_mark_eV": -0.8}, "O 2p": {"electrons_per_atom": 5.0, "centre_eV": -5.59, "lower_mark_eV": -6.4, "upper_mark_eV": -5.0}}, "states_at_the_fermi_level_per_eV_per_atom": 0.011, "mean_states_per_eV_per_atom_in_ranges_from_the_fermi_level": {"−1.5 to 0 eV": 0.48, "−0.3 to 0 eV": 0.021, "0 to 0.3 eV": 0.16, "0 to 1.5 eV": 0.76}, "shares_at_the_fermi_level_percent": {"Ge 4p": 42, "Sc 3d": 27, "Ba 5d": 23, "O 2p": 3, "Ge 4s": 1, "the rest": 4}, "states_at_the_fermi_level_per_eV_per_atom_of_its_element": {"Ba 5d": 0.009, "Sc 3d": 0.011, "Ge 4s": 0.0, "Ge 4p": 0.017, "O 2p": 0.002}}, "structure": {"cell": {"a": 4.438, "c": 17.373}, "sites": [["Ba", "4e", 0, 0, 0.1698], ["Sc", "4c", 0, 0.5, 0], ["Ge", "4e", 0, 0, 0.3914], ["O", "2a", 0, 0, 0]], "relaxed_in": "r²SCAN+rVV10", "starting_structure": "a calculated one from the Alexandria database"}, "ground_state": {"method": "r²SCAN+rVV10", "program": "our DFT code", "energy_above_hull_meV_per_atom": 0, "magnetic_order": "none"}, "notes_on_the_results": {"notes": ["Within 1.5 eV of the Fermi level the density of states, per eV and atom and averaged over about 0.1 eV, is highest (1.80) at the lower end of that range. Within 1.5 eV of the Fermi level it is lowest (0.006) at −0.10 eV.", "The remaining notes are on the crystal's structure and ground state.", "The ground state's bands, in r²SCAN+rVV10, touch or overlap only slightly, and that functional can close a real gap."]}, "run_times": {"this_property": ["Our DFT code, r²SCAN+rVV10 single point with density of states, 2 runs (7 atoms, 8×8×8 k-mesh, 15×15×15 k-mesh for the density of states): 19 to 35 s each on 16 vCPUs (AMD EPYC).", "Of these, the runs added for the analysis of the shells (methods run: r²SCAN+rVV10) used 9.3 vCPU-minutes.", "Of these, the runs added for the analysis of the Fermi level (methods run: r²SCAN+rVV10) used 5.1 vCPU-minutes.", "A calculation may also rest on runs that weren't added for it."]}}